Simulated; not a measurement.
{"formula": "OsSi", "space_group": "P2_13", "property": "the band gap as a Kohn–Sham gap plus an explicit derivative discontinuity", "method": {"name": "the GLLB-SC potential, starting from the crystal as relaxed in r²SCAN", "program": "GPAW 26.7.0", "run_in": "GLLB-SC", "in_general": "Kuisma and colleagues' potential (2010) models exact exchange, and jumps when an electron is added. It runs self-consistently on the ground state's structure, in any antiferromagnetic order, without spin–orbit coupling. Against measured gaps (Tran and Blaha's list, 2017), at measured cells, ours err by 0.35 eV without bias for 29 common s–p semiconductors. They average 0.8 eV too high for 19 wide-gap insulators, and 0.9 too low for four copper(I) compounds. GPAW gives the levels and the discontinuity, and our own scripts find the band edges. Any check in JDFTx uses pseudopotentials from an atomic solver of our own, since it can't read GPAW's files."}, "values": {"band_gap_in_GLLB-SC_in_eV": 0.69, "excess_of_the_least_direct_gap_over_the_band_gap_in_GLLB-SC_in_eV": 0.07}, "structure": {"cell": {"a": 4.758}, "sites": [["Os", "4a", 0.1264, 0.1264, 0.1264], ["Si", "4a", 0.4145, 0.4145, 0.4145]], "relaxed_in": "r²SCAN", "starting_structure": "a measured one from the Crystallography Open Database"}, "notes_on_the_results": {"notes": ["Band gap in GLLB-SC, by GPAW, on the structure that r²SCAN gave: 0.69 eV, indirect, from a point near k = (0.29, 0, 0) to a point near k = (0.39, 0.06, 0). At their nearest, the two edges' k-points lie 0.16 Å⁻¹ apart. The least direct gap is 0.75 eV, at a point near k = (0.34, 0, 0). Here k is in the reciprocal axes of the conventional cell.", "The Kohn–Sham levels lie 0.51 eV apart, and the derivative discontinuity raises the empty ones by 0.17 eV.", "Band gap in r²SCAN itself, by our DFT code in the ground state: 0.61 eV, indirect, from a point near k = (0.29, 0, 0) to a point near k = (0.4, 0.04, 0)."]}, "run_times": {"this_calculation": ["GPAW, GLLB-SC ground state and band-edge search (8 atoms, 250 k-points): 69 s on 16 vCPUs (AMD EPYC)."]}}